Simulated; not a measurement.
{"series": "Competing phases: rutile TiO₂ with n times 1 Er for Ti and 1 interstitial H, in the lowest arrangement found, stress-free", "what_changes": "the share", "about": "These values are gathered from the members' own records, and the series may have further members that aren't given here. A pair of members is compared in the methods that have both. The methods disagree on it if two put it in opposite orders, each by more than any stated margin, and it's otherwise too close to tell if one is within that margin. Signs are counted likewise. A percentage is null where the mean size is within the margin. Agreement between methods doesn't show that they're right.", "quantities": [{"quantity": "the anatase phase's energy over the rutile one's, in meV per formula unit", "methods_and_checks": [{"for": ["n = 0"], "about": "DFT in VASP at 0 K, in small ordered cells, from structures that the learned potential PET-MAD proposed. Each functional has its own relaxations, but for HSE06, which is on the r²SCAN+rVV10 structures. Of the checks against measurements that bear on such cells, r²SCAN+rVV10 passed none and missed 1, as the members' records say. Every method here puts undoped anatase, brookite and α-PbO₂-type TiO₂ below rutile, though all three are measured to lie above it."}, {"for": ["n = 1 in 16 formula units, Ti₁₅ErHO₃₂", "n = 1 in 8 formula units, Ti₇ErHO₁₆"], "about": "DFT in VASP at 0 K, in small ordered cells, from structures that the learned potential PET-MAD proposed. Each functional has its own relaxations, but for HSE06, which is on the r²SCAN+rVV10 structures. Of the checks against measurements that bear on such cells, r²SCAN+rVV10 passed none and missed 1, as the members' records say. A doped cell is one arrangement in one shape of cell, either of which can decide the sign of a change. Every method here puts undoped anatase, brookite and α-PbO₂-type TiO₂ below rutile, though all three are measured to lie above it."}], "members": [{"member": "n = 0", "r²SCAN+rVV10": -4.3, "PBEsol": -62.8, "LDA": -34.6, "HSE06": -91.3}, {"member": "n = 1 in 16 formula units, Ti₁₅ErHO₃₂", "r²SCAN+rVV10": 7.7, "PBEsol": -50.4, "LDA": -22.6, "HSE06": -81.4}, {"member": "n = 1 in 8 formula units, Ti₇ErHO₁₆", "r²SCAN+rVV10": 9.8, "PBEsol": -42.2, "LDA": -18.4, "HSE06": -72.9}], "agreement": {"margin": 1.5, "all methods": {"on_each_member's_sign": {"agree": 1, "disagree": 2}, "on_each_pair's_order": {"agree": 3, "disagree": 0}}, "PBEsol against r²SCAN+rVV10": {"on_each_member's_sign": {"agree": 1, "disagree": 2}, "on_each_pair's_order": {"agree": 3, "disagree": 0}, "mean_difference": -56.2, "mean_absolute_difference_as_percent_of_the_mean_size": 773.4, "mean_absolute_difference_in_changes_between_members_as_percent_of_their_mean_size": 46.1}, "LDA against r²SCAN+rVV10": {"on_each_member's_sign": {"agree": 1, "disagree": 2}, "on_each_pair's_order": {"agree": 3, "disagree": 0}, "mean_difference": -29.6, "mean_absolute_difference_as_percent_of_the_mean_size": 407.3, "mean_absolute_difference_in_changes_between_members_as_percent_of_their_mean_size": 14.9}, "HSE06 against r²SCAN+rVV10": {"on_each_member's_sign": {"agree": 1, "disagree": 2}, "on_each_pair's_order": {"agree": 3, "disagree": 0}, "mean_difference": -86.3, "mean_absolute_difference_as_percent_of_the_mean_size": 1187.2, "mean_absolute_difference_in_changes_between_members_as_percent_of_their_mean_size": 45.4}}}]}